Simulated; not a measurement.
{"material": "amorphous Hf₈₃Al₁₇ oxide", "family": "amorphous high-κ oxides", "design": {"base": "Hf", "second": "Al", "second_percent": 17, "third": null, "third_percent": 0, "fourth": null, "fourth_percent": 0, "nitrogen": 0}, "nominal_atomic_percent": {"Al": 5.83, "Hf": 28.47, "O": 65.69}, "method": "One cell of this glass, which learned potentials quenched from the melt and DFT then relaxed. One cell's values scatter about the glass's. Springs kept the hot anions from pairing. So fast a quench leaves more disorder than a real glass has, and the composition may really crystallise or unmix. VASP then calculated the cells in r²SCAN+rVV10 at one k-point, without spin. A learned potential proposes how the ions follow a strain or a field, and directions in which it slides are pinned. That can leave one cell's modulus a fifth too high. The moduli are Voigt's averages, an upper bound. Neighbours are counted within 1.32 times the cation's usual distance to its three nearest anions, and their means are over the cations. The mean bond length averages each kind of bond's median. The formation energy is from the elements' crystals and molecules, with no correction. The electrons' responses are plain r²SCAN's. The spectrum is of independent electrons on a finer mesh, with the empty bands raised by HSE06's shift. Tauc's line is fitted where α is 30,000 to 200,000 per cm, and no gap is given where it ends well below the cells' lowest transitions. The index is at 633 nm, from ε∞ in a finite field, with that spectrum's dispersion.", "check_against_measurements": {"summary": "Against measurements on dense films and bulk glasses of oxides and oxynitrides, this method's mean error, and its root-mean-square error in a change, were: density 1% low and 5% (45 cases); Young's modulus 18% low and 21% (29 cases); index 1% high and 3% (34 cases); dielectric constant κ 3% low and 37% (76 cases); Tauc gap 13% low and 23% (31 cases, and 1 with no value). Over amorphous materials of all sorts, they were 1% high and 2% for 50 bond lengths, and 1% high and 13% for 53 coordination numbers. No formation energy or thermal conductivity was compared.", "properties": {"density": {"bar": "met", "least_change_taken_as_resolved": "12%"}, "Young's modulus": {"bar": "missed, with an error in a change of 21% (23% among films), against a bar of 11% and 64% for predicting no change", "least_change_taken_as_resolved": "26%"}, "refractive index": {"bar": "missed, with an error in a change of 4.1% among films, against a bar of 3.5% and 19% for predicting no change", "least_change_taken_as_resolved": "7%"}, "dielectric constant κ": {"bar": "missed, with an error in a change of 37% (45% among films), against a bar of 15% and 90% for predicting no change", "least_change_taken_as_resolved": "57%"}, "Tauc gap": {"bar": "missed, with an error in a change of 23%, against a bar of 9% and 39% for predicting no change", "least_change_taken_as_resolved": "26%"}, "mean bond length": {"bar": "missed, with an error in a change of 2.7% among films, against a bar of 2% and 22% for predicting no change", "least_change_taken_as_resolved": "4%"}, "mean coordination number": {"bar": "missed, with an error in a change of 13% (15% among films), against a bar of 10% and 69% for predicting no change", "least_change_taken_as_resolved": "17%"}}}, "atoms_in_the_cell": {"Al": 6, "Hf": 28, "O": 65}, "density_g_per_cm3": 8.902, "youngs_modulus_gpa": 170.778, "mean_coordination": 6.235, "mean_bond_length_angstrom": 2.072, "formation_energy_ev_per_atom": -3.662, "static_dielectric_constant": 18.908, "refractive_index": 2.067, "tauc_gap_ev": 5.41, "bulk_modulus_gpa": 168.29, "shear_modulus_gpa": 64.16, "electronic_dielectric_constant": 4.154, "hse06_gap_between_levels_at_gamma_ev": 5.367, "failures": [], "structure_from_the_learned_potential": {"cubic_cell_side_angstrom": 10.529, "positions_angstrom": {"Al": [[4.438, 0.288, 1.022], [7.36, 9.15, 0.442], [4.916, 6.21, 5.827], [1.862, 1.493, 2.91], [7.905, 9.532, 7.086], [2.042, 1.07, 5.957]], "Hf": [[6.062, 3.64, 6.115], [4.518, 0.909, 4.009], [6.592, 8.526, 3.883], [3.351, 3.603, 8.046], [0.873, 4.122, 6.073], [8.765, 4.172, 7.553], [2.327, 4.567, 2.591], [0.851, 9.011, 7.825], [4.579, 9.035, 6.451], [5.865, 1.101, 8.981], [9.185, 7.317, 2.347], [4.668, 3.193, 0.779], [3.538, 8.599, 9.376], [0.009, 9.583, 4.387], [1.422, 5.602, 9.502], [5.552, 6.042, 9.237], [1.704, 6.997, 4.754], [3.505, 8.436, 2.68], [9.566, 1.188, 8.136], [8.769, 6.655, 5.501], [7.381, 1.4, 1.742], [9.302, 3.694, 3.001], [0.816, 2.68, 0.504], [6.101, 5.412, 2.745], [7.665, 1.064, 5.038], [8.955, 7.112, 9.125], [10.511, 9.937, 0.412], [8.052, 4.19, 0.119]], "O": [[4.977, 7.577, 8.12], [4.883, 5.053, 7.228], [0.13, 1.224, 9.775], [1.957, 4.949, 4.59], [8.473, 2.813, 9.011], [2.723, 2.77, 1.392], [8.547, 10.51, 0.769], [4.846, 10.064, 8.347], [0.408, 8.237, 5.933], [9.6, 7.883, 0.382], [9.264, 2.789, 1.033], [3.515, 7.222, 5.62], [4.439, 4.329, 9.648], [9.024, 5.357, 1.68], [2.361, 2.715, 6.51], [2.078, 5.121, 7.516], [5.903, 2.133, 4.818], [1.826, 3.468, 9.386], [7.418, 5.361, 8.824], [1.908, 8.842, 3.97], [1.258, 4.941, 0.901], [7.441, 8.308, 1.99], [9.101, 0.056, 6.149], [0.905, 0.856, 1.538], [2.459, 6.684, 2.794], [6.582, 2.572, 0.08], [3.269, 0.117, 2.45], [6.152, 10.48, 0.396], [7.214, 3.617, 2.439], [7.129, 7.843, 9.805], [6.05, 7.542, 5.644], [4.302, 4.57, 2.224], [10.29, 6.65, 3.987], [6.763, 0.074, 3.36], [4.077, 9.027, 0.783], [8.613, 8.599, 4.471], [3.624, 0.293, 5.821], [0.938, 0.407, 7.182], [1.67, 9.318, 9.834], [0.741, 3.13, 2.739], [5.153, 2.49, 7.638], [3.153, 6.677, 9.828], [6.3, 5.356, 0.639], [7.786, 2.574, 6.454], [6.55, 9.972, 5.961], [4.159, 1.443, 10.193], [7.512, 5.12, 6.207], [7.639, 6.403, 3.731], [8.388, 7.83, 7.214], [5.197, 7.262, 2.84], [3.097, 2.267, 3.948], [7.591, 0.297, 8.29], [5.33, 4.925, 4.659], [4.663, 9.301, 4.179], [9.747, 4.044, 4.851], [10.322, 2.874, 7.233], [9.678, 9.563, 8.824], [10.054, 5.618, 6.771], [0.463, 7.187, 8.693], [9.716, 5.131, 9.5], [5.257, 1.627, 2.079], [2.785, 8.806, 7.481], [10.321, 9.107, 2.446], [1.021, 0.816, 4.455], [8.695, 1.706, 3.433]]}}, "structure_relaxed_by_dft": {"cubic_cell_side_angstrom": 10.497, "positions_angstrom": {"Al": [[4.405, 0.299, 1.014], [7.329, 9.123, 0.431], [4.914, 6.195, 5.83], [1.859, 1.505, 2.89], [7.888, 9.485, 7.048], [2.028, 1.052, 5.951]], "Hf": [[6.037, 3.625, 6.1], [4.496, 0.929, 3.995], [6.578, 8.508, 3.868], [3.344, 3.558, 8.032], [0.874, 4.106, 6.078], [8.736, 4.159, 7.541], [2.322, 4.544, 2.609], [0.845, 8.965, 7.805], [4.577, 9.009, 6.423], [5.871, 1.11, 8.971], [9.164, 7.303, 2.336], [4.655, 3.192, 0.793], [3.544, 8.598, 9.329], [0.01, 9.566, 4.38], [1.434, 5.582, 9.481], [5.491, 6.021, 9.206], [1.699, 6.976, 4.746], [3.491, 8.414, 2.676], [9.531, 1.173, 8.11], [8.756, 6.608, 5.472], [7.369, 1.396, 1.738], [9.262, 3.701, 2.997], [0.797, 2.674, 0.499], [6.08, 5.404, 2.737], [7.648, 1.07, 5.022], [8.918, 7.08, 9.091], [10.481, 9.902, 0.414], [8.012, 4.176, 0.113]], "O": [[4.974, 7.562, 8.05], [4.857, 5.034, 7.218], [0.127, 1.212, 9.744], [1.953, 4.934, 4.595], [8.426, 2.779, 8.98], [2.707, 2.757, 1.395], [8.516, 10.481, 0.749], [4.835, 10.036, 8.334], [0.4, 8.199, 5.914], [9.562, 7.864, 0.375], [9.22, 2.778, 1.032], [3.52, 7.209, 5.59], [4.416, 4.293, 9.622], [8.967, 5.343, 1.66], [2.354, 2.693, 6.49], [2.082, 5.096, 7.504], [5.893, 2.137, 4.787], [1.813, 3.449, 9.362], [7.387, 5.337, 8.81], [1.901, 8.826, 3.965], [1.257, 4.929, 0.903], [7.42, 8.284, 1.975], [9.084, 0.039, 6.109], [0.892, 0.86, 1.536], [2.448, 6.662, 2.79], [6.558, 2.557, 0.075], [3.242, 0.13, 2.445], [6.125, 10.451, 0.397], [7.175, 3.596, 2.434], [7.094, 7.817, 9.766], [6.05, 7.516, 5.611], [4.286, 4.562, 2.233], [10.273, 6.612, 3.955], [6.76, 0.079, 3.349], [4.058, 9.009, 0.78], [8.604, 8.553, 4.438], [3.614, 0.301, 5.806], [0.924, 0.396, 7.166], [1.666, 9.277, 9.807], [0.722, 3.126, 2.738], [5.147, 2.476, 7.616], [3.214, 6.645, 9.774], [6.25, 5.317, 0.635], [7.759, 2.558, 6.443], [6.537, 9.937, 5.923], [4.136, 1.451, 10.151], [7.482, 5.111, 6.207], [7.626, 6.376, 3.712], [8.376, 7.792, 7.181], [5.185, 7.248, 2.824], [3.093, 2.307, 3.917], [7.563, 0.276, 8.245], [5.32, 4.917, 4.653], [4.65, 9.29, 4.152], [9.688, 4.071, 4.855], [10.283, 2.851, 7.21], [9.637, 9.517, 8.797], [10.036, 5.599, 6.772], [0.466, 7.154, 8.685], [9.692, 5.095, 9.462], [5.238, 1.616, 2.07], [2.775, 8.782, 7.448], [10.294, 9.093, 2.432], [1.025, 0.833, 4.446], [8.683, 1.716, 3.43]]}}, "run_times": ["melt and quench on the learned potential PET-MAD-S 1.6, 4 runs (99 to 102 atoms): 5,685 to 7,754 s each on 4 vCPUs (AMD EPYC).", "r²SCAN+rVV10 relaxation in VASP, 6 runs (99 to 102 atoms): 296 to 862 s each on 16 vCPUs (AMD EPYC, Intel Xeon).", "r²SCAN response to a field in VASP, 4 runs (99 to 102 atoms): 905 to 1,608 s each on 16 vCPUs (AMD EPYC, Intel Xeon).", "r²SCAN+rVV10 force constants in VASP, 4 runs (99 to 102 atoms): 499 to 977 s each on 16 vCPUs (AMD EPYC).", "r²SCAN+rVV10 elastic constants in VASP, 6 runs (99 to 102 atoms): 749 to 1,964 s each on 16 vCPUs (AMD EPYC, Intel Xeon).", "HSE06 levels in VASP, 4 runs (99 to 102 atoms): 165 to 291 s each on 16 vCPUs (AMD EPYC, Intel Xeon).", "r²SCAN optical spectrum in VASP, 4 runs (99 to 102 atoms): 588 to 995 s each on 16 vCPUs (AMD EPYC, Intel Xeon).", "melt and quench on the learned potential PET-MAD-S 1.6 (with VASP's single points, to correct its pressure), 2 runs (102 atoms): 5,303 to 6,461 s each on 4 vCPUs (Intel Xeon)."]}